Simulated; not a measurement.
{"formula": "Ba6SrCa5", "space_group": "Cmmm", "property": "magnetic moments under pressure", "method": {"name": "r²SCAN, from cells of slightly less and more volume with the shape and atoms relaxed, at 0 K", "program": "dft", "known_error": "In our tests of r²SCAN on three strongly magnetic metals, the net moment's fall with pressure was within 12% of the measured one in two of them, but three times too small in YFe₂, and in 29 crystals whose d ln m/d ln V was 1 or more, another meta-GGA found no magnetic order in half, and typically differed by a factor of two in the rest."}, "caution": "Some of these results are doubtful; see the notes after them.", "structure": {"cell": {"a": 6.794, "b": 20.438, "c": 9.656}, "sites": [["Ba", "4k", 0, 0, 0.2549], ["Ba", "8n", 0, 0.3306, 0.2526], ["Sr", "2b", 0.5, 0, 0], ["Ca", "2c", 0.5, 0, 0.5], ["Ca", "4i", 0, 0.1648, 0], ["Ca", "4j", 0, 0.1651, 0.5]], "relaxed_in": "r²SCAN", "starting_structure": "a calculated one from the Alexandria database"}, "values": {"log_moment_slope_with_log_volume": null, "hydrostatic_bulk_modulus_GPa": 11.5}, "ground_state": {"method": "r²SCAN", "program": "dft", "energy_above_hull_meV_per_atom": 22, "magnetic_order": "ferromagnetic", "kind_of_order_is_decided_in_this_method": false}, "notes_on_the_results": {"notes": ["With 2% less and more volume (steps of 0.02 in ln V), and the shape and atoms relaxed, in the same magnetic order, the pressure changes by +0.24 and −0.22 GPa, which is a bulk modulus of 11.5 GPa. Each 1% of volume changes a by 0.37%, b by 0.38% and c by 0.25%.", "The integral of the spin density's size, which is 0.51 μB per atom, changes by +0.11% when squeezed and by −0.16% when stretched, but some spins turn over, so no slope is given.", "Its elastic constants didn't settle whether the structure is mechanically stable, and these results are for it with its symmetry kept.", "The remaining notes are on the crystal's structure and ground state.", "The magnetic order is undecided, since a rougher run with opposed spins, which are slight within the atomic spheres, ended near or below parallel spins and wasn't followed up. DFT often gives a metal weak moments that the real one lacks, so this one's may not be real."]}, "run_times": {"this_property": ["r²SCAN relaxation in a fixed cell, 8 runs (12 atoms, 144 k-points, spin-polarised): from 76 s (1 step) to 3.0 min (2 steps) on 16 vCPUs (Intel Xeon), summing to 18 min."]}}